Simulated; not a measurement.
{"formula": "Ag2SnSe3", "space_group": "Imm2", "property": "Seebeck coefficient against doping and temperature", "of": {"carriers": "holes"}, "method": {"name": "Boltzmann equation at a constant relaxation time, on HSE06's bands with spin–orbit coupling, as our own script fitted them to its levels and r²SCAN's", "program": "The DFT code and BoltzTraP2 26.3.1", "known_error": "In our tests on five undoped semimetals at 300 K, it had the wrong sign in two, and missed the measured coefficients by 8 to 79 μV/K, while it gave another, Fe₂VAl, a false gap of about 1 eV. In later tests with the DFT code on ScAs and WSi₂, whose bands overlap by over 1 eV, it had the right signs, and missed their small coefficients by up to 7 μV/K. In our tests on 16 doped crystals with gaps under 1 eV in r²SCAN, it missed 66 measured coefficients by 20 μV/K in the median, and nine in ten by under 70."}, "notes": ["BoltzTraP2 interpolated the bands from 400 k-points that symmetry leaves distinct, and misses further points near the edges by about 3 meV.", "The undoped values hang on the gap, and the coefficient above all on the assumption that electrons and holes have the same relaxation time.", "Each mass is that of one parabolic band with as many holes and the same conductivity or Seebeck coefficient. Those are of the holes alone, and count the undoped crystal's own among them.", "While one sign of carrier conducts, the coefficient depends on how the relaxation time changes with energy, and not on its length. The second set of values has scattering in proportion to the density of states, which in doped crystals missed measurements by more, nearly always falling short, and sometimes had the wrong sign.", "The highest power factor is sought among the dopings of 10¹⁷ to 10²¹ per cm³ that give the coefficient the carriers' own sign, and leave the Fermi level within 0.5 eV of the gap.", "Doping only moves the Fermi level in the static crystal's bands, which is crude at 10²¹ per cm³. Phonon drag and polarons are left out, and whether the crystal can be so doped or so heated isn't calculated.", "The remaining notes are on the crystal's structure and ground state.", "r²SCAN+rVV10 puts Cu's and Ag's filled d levels too high, so such a compound's gap is typically 0.6 to 1.1 eV too narrow, and can close."], "caution": "Some of these results are doubtful; see the notes after them.", "structure": {"cell": {"a": 4.216, "b": 12.638, "c": 6.156}, "sites": [["Ag", "4d", 0, 0.3357, 0], ["Sn", "2a", 0, 0, 0.0338], ["Se", "2b", 0, 0.5, 0.2707], ["Se", "4d", 0, 0.1679, 0.2512]], "relaxed_in": "r²SCAN+rVV10", "starting_structure": "a calculated one from the Open Quantum Materials Database"}, "values": {"seebeck_coefficient_microvolt_per_K": null}, "ground_state": {"method": "r²SCAN+rVV10", "program": "dft", "energy_above_hull_meV_per_atom": 34, "magnetic_order": "none"}, "notes_on_the_results": {"notes": ["The fit to HSE06's levels misses by more than our check allows. So the figures are only a guide, and aren't counted as this crystal's values.", "The bands are r²SCAN's, corrected by a fit to HSE06's own levels at 65 k-points. Near the edges the fit misses a point that is left out of it by about 48 meV, on average.", "The bands have a gap of 0.14 eV, against an overlap of 0.02 eV in r²SCAN with spin–orbit coupling. A narrow gap or an overlap can change much with the method, and these results with it. HSE06 was made self-consistent on a thin k-mesh, which can widen a narrow gap by about 0.05 eV.", "Within 0.3 eV of their top, the valence bands have maxima at a point near k = (0, 0.21, 0) (2 valleys) and at a point near k = (0.01, 0.05, 0) (2 valleys, with one spin, 0.27 eV lower). Here k is in the reciprocal axes of the conventional cell. Near the valence band's top the fit misses one of HSE06's own levels by 63 meV, so a valley there may be only the fit's, and the holes' masses and coefficients may be well off. Near the conduction band's bottom the fit misses one of HSE06's own levels by 43 meV. Valleys with a barrier of under 15 meV between them count as one. Where the coupling parts the spins, a valley that is named for a point may lie beside it.", "If the real crystal has a gap, even HSE06 may leave it too narrow or closed, since the structure was relaxed without one, which can move the bonds that set it.", "The undoped crystal's own electrons and holes change the coefficient by 10 μV/K or more up to 10¹⁸ per cm³ at 300 K, up to 10¹⁹ at 600 K and up to 10²⁰ at 900 K, and the second set's often at heavier doping and lower temperature too. Those values, of which some even have their sign reversed, hang on the gap, and on giving electrons and holes the same relaxation time.", "The values without an axis are for grains of all orientations side by side. It can conduct under 5% as well along b as it does at best, so the coefficient there is of little use, and a few carriers of the other sign can set it.", "The remaining notes are on the crystal's structure and ground state.", "Another structure of this formula, one built by analogy in space group Cc, lies 16 meV per atom below the crystal."]}, "run_times": {"this_property": ["r²SCAN single point, 2 runs (6 atoms): 8 s (72 k-points) and 24 s (540 k-points) on 4 vCPUs (AMD EPYC).", "r²SCAN single point with band energies, 2 runs (6 atoms, 320 k-points): 13 s (bands at 210 k-points) and 27 s (bands at 711 k-points) on 16 vCPUs (AMD EPYC).", "r²SCAN single point with band energies, 2 runs (6 atoms, 320 k-points): 21 s (bands at 18 k-points) and 23 s (bands at 36 k-points) on 4 vCPUs (AMD EPYC).", "r²SCAN+SOC single point with band energies, 8 runs (6 atoms, 320 k-points): from 21 s (bands at 4 k-points) to 68 s (bands at 143 k-points) on 16 vCPUs, summing to 4.6 min.", "Gaussian-process model of a hybrid's correction to the bands, 5 runs: 1 to 3 s each on 4 vCPUs (AMD EPYC), summing to 10 s.", "HSE06+SOC single point with band energies, 4 runs (6 atoms, 32 k-points, light settings): from 2.0 min (bands at 12 k-points) to 2.5 min (bands at 18 k-points) on 16 vCPUs (AMD EPYC), summing to 9.1 min.", "BoltzTraP2, band interpolation and Boltzmann transport (6 atoms, 10 bands, 400 irreducible k-points): 19 s on 4 vCPUs (AMD EPYC).", "BoltzTraP2, band interpolation and search for valleys (6 atoms, 10 bands, 400 irreducible k-points): 15 s on 4 vCPUs (AMD EPYC).", "Together these used 3.9 vCPU-hours."]}}